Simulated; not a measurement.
{"material": "amorphous SiO₂/largely crystalline HfO₂ with an oxide layer of Tc", "family": "dipole layers between amorphous silica and largely crystalline hafnia", "design": {"dopant": "Tc", "codopant": null, "share": 50}, "added_cations_1e14_per_cm2": {"Tc": 7.26}, "method": "Learned potentials made this structure. NEP89 quenched the two films, and PET-MAD relaxed them, and then, with every mass set to 25 u, melted the middle of the stack at 5000 K, held it at 3200 K for 4.5 ps, cooled it to 1400 K in 9 ps and then to 100 K, and relaxed it. r²SCAN at 500 eV (PAW, Γ point, dipole correction) then relaxed it for up to 12 steps, towards 0.12 eV/Å. Atoms tagged 0 stayed where the potentials put them, and those tagged 2 moved as one body. The undoped stacks' and crystalline oxides' values were calculated beforehand in the DFT code, with the same PAW files. A threshold shift is the vacuum step of a blank, which is the same stack with a layer of HfO₂, less this stack's. In trials with Tc alone, no chain of bonds joined the silica to the hafnia in 8 of 11 cells. The shift of such a cell is that of two separate faces with the oxide between them, and not of a bonded gate stack.", "check_against_measurements": "This method missed its check: for six elements, differences between mean shifts were 0.32 V off, where 0.25 was allowed and predicting no change gives 0.44. That supports a large change's direction, and not its size. The other quantities are unchecked. No measured shift was compared for Tc.", "limits": "There is no silicon channel, gate metal or fixed charge, and the layer was put at the interface by hand. The potentials have no explicit long-range electrostatics. PET-MAD's energies favour large dipoles more than r²SCAN's do, so it probably exaggerates differences between layers. The slab's free faces can set its gap. The melt's height is fixed by an assumed volume for each oxide, which the added thickness mostly repeats.", "note": "This is one small glass. Its step scatters from glass to glass by 0.6 to 1.2 V, depending on the layer, so only the mean of many is a prediction. A state's shares are as the DFT code divides it among the atoms, and another division would give other shares.", "zero_of_the_shifts": "The blank only adds HfO₂ to HfO₂, which should shift nothing, yet its vacuum step lies 0.26 ± 0.05 V from that of the stack with no layer, for an unknown cause. So the zero of these shifts is unsure by about that much, and those from the blank were mostly more negative than the measured ones.", "left_out_of_the_mean_because": "the gap was under 0.2 eV", "r2SCAN": {"vacuum_step_hafnia_less_silica_eV": -0.424, "slab_gap_eV": 0.026, "highest_filled_state_shares": {"Si": 0.0, "O": 0.93, "Hf": 0.06, "Tc": 0.01}, "lowest_empty_state_shares": {"Si": 0.03, "O": 0.45, "Hf": 0.0, "Tc": 0.52}, "threshold_shift_V": -1.354, "largest_force_left_eV_per_angstrom": 0.915, "dopants": {"Tc": {"effective_coordination_number": 4.25, "oxygen_bond_angstrom": 1.748, "share_of_its_oxygens_on_Si": 0.11, "share_of_its_oxygens_on_Hf": 0.47}}, "Si_O_Si_bridges": 46, "oxygens_on_one_Si": 4, "O_O_bonds": 0}, "structure_from_the_learned_potentials": {"cell_angstrom": [10.5, 10.5, 32.0], "elements": "Si O O Si O O O O O O O O O O Si O O O O Si O Si O Si O O O Si O O Si O Si Si O O O O O Si O O Si Si Si Si Si O O O O O O Si Si O O O Si Si Si Si O O O O O O Si Si O O O O O Hf O O Hf Hf O O O Hf Hf O Hf O Hf O O Hf O O O O O O O O O O Hf Hf O Hf O Hf Hf Hf O O Hf O O O O O O O O Hf O O O O O O Hf O O Hf O Hf Hf O Hf O Hf Hf Hf O O O O Tc O Tc O O O O O Tc O O O Tc O Tc Tc O O O O Tc O O O O O O O Tc O O O O O O", "tags": "011000001100101101111111010100100110011011101011111001101100001100000110122221121212221222111222221221211121111121112211121121211222111122212122111111111111111111111111111111111111", "positions_angstrom": [[5.218, 5.362, 7.778], [2.627, 6.019, 11.445], [8.428, 3.599, 9.038], [4.324, 3.213, 5.889], [1.137, 1.319, 5.704], [6.629, 0.207, 5.907], [0.399, 10.289, 7.859], [4.559, 6.758, 7.219], [2.969, 4.137, 9.671], [2.792, 0.855, 12.294], [2.836, 3.386, 5.247], [2.194, 7.564, 6.434], [0.656, 8.44, 9.977], [7.838, 1.337, 8.024], [1.707, 3.271, 9.132], [9.08, 6.039, 9.727], [4.456, 1.588, 6.017], [8.784, 9.189, 9.069], [2.815, 9.65, 18.107], [9.598, 0.822, 11.773], [5.572, 5.53, 9.36], [4.7, 9.54, 9.088], [4.2, 10.161, 10.465], [6.834, 1.052, 11.63], [0.028, 6.51, 5.286], [10.024, 9.754, 11.895], [10.154, 7.907, 7.44], [8.482, 6.538, 11.13], [5.563, 3.87, 5.013], [4.366, 4.037, 7.311], [1.784, 1.984, 11.74], [4.326, 9.26, 6.066], [7.028, 4.199, 5.714], [9.498, 4.767, 8.855], [7.614, 7.861, 10.981], [3.38, 8.829, 8.431], [7.637, 2.713, 5.923], [6.016, 8.561, 9.104], [5.442, 0.926, 12.434], [1.472, 2.885, 5.983], [4.775, 4.438, 11.589], [6.986, 10.267, 10.683], [7.403, 8.971, 9.864], [0.607, 7.782, 6.116], [3.187, 4.5, 11.242], [0.201, 0.11, 6.237], [0.28, 8.339, 11.586], [9.384, 6.047, 18.423], [0.313, 1.718, 12.353], [8.183, 1.103, 12.551], [1.688, 8.203, 12.381], [1.792, 2.91, 7.575], [9.182, 0.542, 5.926], [5.722, 5.62, 10.987], [8.111, 2.084, 9.431], [9.522, 5.233, 7.336], [6.879, 2.234, 10.504], [1.679, 1.96, 10.102], [10.381, 8.952, 8.672], [7.81, 1.194, 6.422], [5.103, 0.162, 6.459], [3.623, 8.076, 7.005], [0.416, 4.21, 9.371], [9.326, 1.323, 10.226], [5.194, 0.178, 8.066], [0.514, 9.245, 5.402], [6.644, 5.122, 7.01], [0.252, 3.848, 5.51], [9.777, 5.136, 5.748], [4.14, 0.022, 12.037], [2.355, 3.449, 12.152], [8.309, 4.967, 5.027], [6.234, 2.43, 16.911], [5.462, 8.431, 25.163], [5.463, 5.712, 24.978], [1.965, 6.966, 26.56], [1.964, 5.713, 24.978], [7.068, 9.734, 23.346], [0.474, 3.26, 21.602], [5.46, 1.711, 26.552], [6.929, 7.221, 23.125], [3.71, 0.418, 26.916], [3.726, 9.791, 23.444], [7.211, 9.548, 25.449], [0.212, 4.304, 25.466], [1.959, 3.186, 25.17], [8.921, 5.957, 22.869], [7.208, 2.858, 26.986], [8.958, 1.711, 26.554], [8.961, 3.189, 25.173], [8.329, 5.266, 21.036], [5.306, 0.578, 22.747], [6.263, 7.277, 20.867], [7.21, 8.113, 26.982], [1.955, 0.462, 24.965], [8.965, 5.717, 24.984], [8.958, 0.464, 24.965], [1.963, 8.433, 25.162], [0.114, 3.624, 19.522], [0.209, 2.857, 26.987], [5.46, 0.46, 24.964], [8.845, 10.157, 21.451], [3.711, 4.301, 25.458], [9.04, 0.975, 22.912], [1.419, 10.065, 20.936], [5.288, 6.068, 22.815], [3.713, 8.114, 26.981], [2.169, 0.451, 22.753], [3.771, 3.318, 21.713], [2.037, 5.991, 22.883], [6.19, 5.084, 18.819], [3.751, 4.594, 23.376], [5.462, 6.964, 26.561], [0.463, 6.936, 22.117], [3.625, 7.071, 22.566], [0.471, 1.791, 22.971], [7.208, 0.416, 26.921], [3.715, 5.669, 26.933], [8.52, 8.076, 20.304], [7.043, 5.144, 15.924], [7.104, 2.584, 19.541], [3.712, 9.549, 25.445], [7.324, 4.587, 23.316], [2.05, 4.599, 21.476], [7.212, 5.67, 26.939], [5.418, 2.179, 21.403], [8.962, 8.435, 25.171], [0.358, 9.743, 23.264], [10.426, 8.788, 21.418], [5.462, 3.185, 25.167], [0.22, 5.67, 26.942], [1.958, 1.711, 26.553], [0.046, 4.604, 23.215], [2.797, 0.458, 19.692], [7.599, 6.44, 19.488], [3.899, 6.586, 19.392], [0.213, 9.551, 25.447], [0.207, 0.416, 26.922], [8.964, 6.968, 26.567], [7.108, 3.312, 21.63], [7.211, 4.303, 25.464], [0.315, 7.794, 16.701], [3.709, 2.858, 26.982], [0.216, 8.114, 26.98], [4.076, 5.173, 17.048], [2.792, 9.958, 16.317], [9.814, 7.052, 11.944], [6.257, 1.592, 18.358], [4.098, 9.108, 12.823], [3.521, 6.573, 13.954], [0.574, 8.083, 19.451], [4.58, 1.242, 18.804], [2.142, 2.075, 21.004], [0.373, 6.956, 18.149], [4.151, 0.36, 15.883], [3.703, 3.766, 19.455], [7.176, 1.783, 23.032], [7.117, 6.828, 15.965], [8.95, 8.019, 22.68], [4.422, 5.155, 18.684], [3.398, 7.372, 12.542], [3.892, 0.111, 21.226], [0.845, 3.66, 16.783], [9.05, 2.606, 21.565], [9.245, 2.107, 17.577], [0.246, 2.709, 18.027], [1.667, 5.892, 18.107], [7.111, 7.358, 17.696], [5.795, 7.47, 15.132], [7.27, 5.489, 11.538], [8.535, 7.312, 15.187], [2.828, 8.491, 15.496], [5.418, 4.668, 21.418], [7.33, 8.572, 21.776], [1.41, 0.312, 15.848], [3.64, 1.894, 23.17], [7.065, 0.14, 18.136], [1.349, 1.417, 18.419], [6.321, 9.854, 21.143], [4.989, 6.998, 11.573]]}, "structure_after_r2SCAN": {"cell_angstrom": [10.5, 10.5, 32.0], "elements": "Si O O Si O O O O O O O O O O Si O O O O Si O Si O Si O O O Si O O Si O Si Si O O O O O Si O O Si Si Si Si Si O O O O O O Si Si O O O Si Si Si Si O O O O O O Si Si O O O O O Hf O O Hf Hf O O O Hf Hf O Hf O Hf O O Hf O O O O O O O O O O Hf Hf O Hf O Hf Hf Hf O O Hf O O O O O O O O Hf O O O O O O Hf O O Hf O Hf Hf O Hf O Hf Hf Hf O O O O Tc O Tc O O O O O Tc O O O Tc O Tc Tc O O O O Tc O O O O O O O Tc O O O O O O", "tags": "011000001100101101111111010100100110011011101011111001101100001100000110122221121212221222111222221221211121111121112211121121211222111122212122111111111111111111111111111111111111", "positions_angstrom": [[5.218, 5.362, 7.778], [2.641, 5.969, 11.58], [8.422, 3.61, 9.038], [4.324, 3.213, 5.889], [1.137, 1.319, 5.704], [6.629, 0.207, 5.907], [0.399, 10.289, 7.859], [4.559, 6.758, 7.219], [2.951, 4.15, 9.693], [2.748, 0.834, 12.296], [2.836, 3.386, 5.247], [2.194, 7.564, 6.434], [0.66, 8.413, 9.968], [7.838, 1.337, 8.024], [1.699, 3.272, 9.134], [9.087, 6.049, 9.734], [4.456, 1.588, 6.017], [8.787, 9.181, 9.084], [2.38, 10.655, 17.745], [9.586, 0.841, 11.778], [5.56, 5.535, 9.362], [4.693, 9.553, 9.084], [4.153, 10.216, 10.428], [6.834, 1.057, 11.624], [0.028, 6.51, 5.286], [10.057, 9.781, 11.856], [10.154, 7.907, 7.44], [8.474, 6.544, 11.134], [5.563, 3.87, 5.013], [4.366, 4.037, 7.311], [1.751, 1.978, 11.746], [4.326, 9.26, 6.066], [7.028, 4.199, 5.714], [9.495, 4.774, 8.858], [7.59, 7.857, 10.98], [3.38, 8.829, 8.431], [7.637, 2.713, 5.923], [5.994, 8.563, 9.124], [5.421, 0.95, 12.393], [1.472, 2.885, 5.983], [4.785, 4.418, 11.582], [6.976, 10.261, 10.691], [7.396, 8.972, 9.864], [0.607, 7.782, 6.116], [3.194, 4.46, 11.268], [0.201, 0.11, 6.237], [0.261, 8.348, 11.572], [9.268, 6.998, 18.041], [0.283, 1.756, 12.365], [8.17, 1.088, 12.551], [1.685, 8.172, 12.36], [1.792, 2.91, 7.575], [9.182, 0.542, 5.926], [5.734, 5.596, 10.985], [8.108, 2.092, 9.426], [9.522, 5.233, 7.336], [6.875, 2.233, 10.497], [1.671, 1.964, 10.108], [10.381, 8.952, 8.672], [7.81, 1.194, 6.422], [5.103, 0.162, 6.459], [3.623, 8.076, 7.005], [0.411, 4.211, 9.373], [9.317, 1.339, 10.231], [5.194, 0.178, 8.066], [0.514, 9.245, 5.402], [6.644, 5.122, 7.01], [0.252, 3.848, 5.51], [9.777, 5.136, 5.748], [4.124, 0.075, 11.996], [2.364, 3.419, 12.173], [8.309, 4.967, 5.027], [5.964, 3.38, 16.444], [5.065, 9.509, 24.692], [5.066, 6.79, 24.508], [1.568, 8.044, 26.09], [1.567, 6.79, 24.508], [6.692, 10.826, 22.832], [0.055, 4.351, 21.148], [5.063, 2.789, 26.081], [6.513, 8.284, 22.336], [3.313, 1.496, 26.446], [3.332, 10.897, 22.95], [6.814, 10.626, 24.978], [-0.185, 5.381, 24.995], [1.562, 4.264, 24.699], [8.507, 7.126, 22.406], [6.811, 3.936, 26.515], [8.562, 2.789, 26.084], [8.564, 4.267, 24.703], [7.99, 6.386, 20.578], [4.934, 1.707, 22.285], [6.075, 8.656, 20.009], [6.814, 9.19, 26.512], [1.558, 1.54, 24.494], [8.569, 6.795, 24.514], [8.561, 1.542, 24.495], [1.567, 9.511, 24.691], [-0.281, 4.547, 19.038], [-0.188, 3.935, 26.517], [5.063, 1.538, 24.494], [8.491, 11.268, 20.936], [3.314, 5.379, 24.988], [8.611, 2.064, 22.446], [0.993, 11.22, 20.409], [4.877, 7.108, 22.442], [3.316, 9.192, 26.51], [1.761, 1.577, 22.27], [3.37, 4.434, 21.211], [1.638, 7.051, 22.425], [6.011, 6.19, 18.352], [3.326, 5.653, 22.908], [5.066, 8.042, 26.09], [0.021, 8.046, 21.853], [3.241, 8.126, 22.099], [0.063, 2.877, 22.498], [6.811, 1.494, 26.451], [3.318, 6.747, 26.463], [8.404, 9.178, 19.77], [6.99, 6.949, 14.668], [6.755, 3.597, 19.087], [3.316, 10.627, 24.974], [6.9, 5.708, 22.855], [1.635, 5.713, 20.966], [6.816, 6.747, 26.468], [5.028, 3.313, 20.946], [8.566, 9.513, 24.7], [-0.005, 10.831, 22.788], [10.098, 9.855, 20.98], [5.065, 4.263, 24.696], [-0.177, 6.748, 26.471], [1.561, 2.789, 26.082], [-0.348, 5.675, 22.75], [2.429, 1.579, 19.21], [7.452, 7.544, 18.931], [3.693, 7.701, 18.784], [-0.184, 10.629, 24.976], [-0.19, 1.494, 26.451], [8.568, 8.046, 26.096], [6.719, 4.44, 21.169], [6.814, 5.381, 24.993], [0.174, 8.914, 16.559], [3.312, 3.936, 26.512], [-0.18, 9.192, 26.51], [3.949, 6.137, 16.546], [2.531, 10.671, 15.933], [9.795, 7.077, 11.957], [5.947, 2.572, 17.912], [4.073, 9.117, 12.732], [3.575, 6.79, 14.012], [0.604, 8.74, 19.319], [4.267, 2.256, 18.355], [1.766, 3.18, 20.524], [0.298, 7.852, 17.855], [3.891, 1.078, 15.516], [3.483, 4.868, 18.985], [6.777, 2.914, 22.585], [7.108, 8.527, 15.298], [8.528, 9.192, 22.194], [4.236, 6.228, 18.188], [3.403, 7.411, 12.513], [3.515, 1.199, 20.769], [-0.051, 4.699, 16.191], [8.639, 3.697, 21.116], [9.096, 2.611, 17.348], [-0.101, 3.669, 17.527], [1.493, 6.706, 17.555], [7.169, 8.455, 17.108], [5.732, 9.428, 14.853], [7.274, 5.479, 11.526], [8.472, 9.264, 14.644], [2.746, 9.08, 15.377], [5.032, 5.837, 20.94], [7.018, 9.773, 21.117], [1.19, 0.876, 15.163], [3.238, 3.0, 22.685], [6.735, 1.102, 17.749], [1.402, 2.757, 17.694], [5.995, 11.095, 20.629], [4.98, 6.968, 11.592]]}, "run_times": ["melt and quench of 2 cells with the learned potential PET-MAD, 64 runs (180 atoms): 2,883 to 8,793 s each on 4 vCPUs (AMD EPYC, Intel Xeon).", "r²SCAN relaxation, 114 runs (180 atoms): 167 to 1,161 s each on 16 vCPUs (AMD EPYC, Intel Xeon).", "HSE06 single point, 4 runs (180 atoms): 916 to 1,909 s each on 16 vCPUs (AMD EPYC, Intel Xeon).", "r²SCAN relaxation (180 atoms): 895 s on 16 vCPUs (AMD EPYC)."]}